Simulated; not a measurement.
{"formula": "CaMnRh", "space_group": "P4/nmm", "property": "orbital make-up of the electronic states", "method": {"name": "r²SCAN, with Löwdin's projections of the states", "program": "our DFT code", "known_error": "In our tests on 61 crystals, our DFT code and VASP agreed within 0.05 eV on a centre and 1 point on a share nine times in ten, but another choice of orbitals often changes a share by 10 to 60% of itself, and typically moves a centre by 0.1 eV, or by 0.3 for an early metal's d and 0.7 for a metal's p."}, "notes": ["Our DFT code projects the states on free atoms' orbitals, made orthogonal by Löwdin's method, and our own script averages over energy, so counts and shares are approximate.", "A shell's centre is the mean energy of the middle 80% of its filled states, over all its element's atoms, and its marks are the means around their 10% and 90% points. Its count includes its share of the bonds, so a formally empty shell has one too.", "Energies are from the Fermi level, and states are counted down to −12 eV. A shell may have gaps between its marks, so its centre is a mean and needn't be a level. Weight in a distant band can pull a mark far out, and the centre too.", "Densities of states are of both spins, and are converged to about 5%, except beside narrow peaks and in dips. Those at the Fermi level are averaged over about 0.1 eV, so beside a steep edge they take in its tail.", "The empty d shell of Ca is projected on for the shares, and not for the counts.", "The d shell of Ca is wide enough to take in part of the neighbours' states, so its weight at the Fermi level can be too high.", "The remaining notes are on the crystal's structure and ground state.", "r²SCAN can give a metal moments that are too large, or that the real one lacks, and can choose the wrong order.", "r²SCAN's large moments on Mn made several metals' volumes over 5% too large in our tests."], "caution": "Some of these results are doubtful; see the notes after them.", "structure": {"origin_choice": 2, "cell": {"a": 4.119, "c": 7.255}, "sites": [["Ca", "2c", 0.25, 0.25, 0.3436], ["Mn", "2a", 0.75, 0.25, 0], ["Rh", "2c", 0.25, 0.25, 0.7878]], "relaxed_in": "r²SCAN", "starting_structure": "a calculated one from the Alexandria database"}, "values": {"filled_shells": {"Mn 3d": {"electrons_per_atom": 5.5, "centre_eV": -2.98, "lower_mark_eV": -4.2, "upper_mark_eV": -1.2}, "Rh 4d": {"electrons_per_atom": 8.8, "centre_eV": -2.17, "lower_mark_eV": -3.6, "upper_mark_eV": -1.1}}, "states_at_the_fermi_level_per_eV_per_atom": 0.36, "mean_states_per_eV_per_atom_in_ranges_from_the_fermi_level": {"−1.5 to 0 eV": 0.86, "−0.3 to 0 eV": 0.32, "0 to 0.3 eV": 0.41, "0 to 1.5 eV": 0.62}, "shares_at_the_fermi_level_percent": {"Ca 3d": 24, "Rh 4d": 21, "Mn 3d": 16, "the rest": 40}, "states_at_the_fermi_level_per_eV_per_atom_of_its_element": {"Ca 3d": 0.26, "Mn 3d": 0.17, "Rh 4d": 0.22}}, "ground_state": {"method": "r²SCAN", "program": "our DFT code", "energy_above_hull_meV_per_atom": 19, "magnetic_order": "antiferromagnetic"}, "notes_on_the_results": {"notes": ["Within 1.5 eV of the Fermi level the density of states, per eV and atom and averaged over about 0.1 eV, is highest (1.91) at the lower end of that range. Within 1.5 eV of the Fermi level it is lowest (0.31) at −0.25 eV.", "The rest of the states lies in shells that aren't named, such as most elements' outer s, or in no orbital, as between the atoms. At the Fermi level it is so large that the named shells are a poor description. Most metals' empty p shells aren't projected on, so their neighbours' counts and shares take in part of that weight.", "The remaining notes are on the crystal's structure and ground state.", "In its magnetic order, a distortion shifts atoms by up to 0.01 Å, which is averaged out in the structure that is given."]}, "run_times": {"this_property": ["Our DFT code, r²SCAN single point with density of states, 2 runs (24 atoms, 90 k-points, 594-point k-mesh for the density of states, spin-polarised): 2.0 min each on 16 vCPUs (AMD EPYC).", "Of these, the runs added for the analysis of the shells (methods run: r²SCAN) used 32 vCPU-minutes.", "Of these, the runs added for the analysis of the Fermi level (methods run: r²SCAN) used 33 vCPU-minutes.", "A calculation may also rest on runs that weren't added for it."]}}